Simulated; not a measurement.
{"formula": "Sr6Ca3Ir", "space_group": "Cmcm", "property": "Mössbauer parameters", "of": {"nucleus": "193Ir"}, "method": {"name": "r²SCAN", "program": "dft", "known_error": "These runs use's own PAW data, which differ from the ground state's."}, "notes": ["Spin–orbit coupling is left out, which can move the gradients at and beside Ir. In our tests it moved some heavy elements' by next to nothing, and Bi's in Bi₂Se₃ by over half."], "structure": {"cell": {"a": 17.895, "b": 17.588, "c": 5.937}, "sites": [["Sr", "4c", 0, 0.0864, 0.25], ["Sr", "4c", 0, 0.7539, 0.25], ["Sr", "8g", 0.162, 0.2486, 0.25], ["Sr", "8g", 0.1644, 0.5816, 0.25], ["Ca", "4c", 0, 0.4096, 0.25], ["Ca", "8g", 0.1706, 0.922, 0.25], ["Ir", "4c", 0, 0.2535, 0.25]], "relaxed_in": "r²SCAN", "starting_structure": "a calculated one from the Alexandria database"}, "values": {"sites": {"Ir": {"isomer_shift_mm_per_s": 2.93, "quadrupole_splitting_mm_per_s": -0.59, "Vzz_1e21_V_per_m2": -3.8, "asymmetry": 0.26, "Vzz_axis": "along c (towards a neighbouring Sr)"}}}, "ground_state": {"method": "r²SCAN", "program": "dft", "energy_above_hull_meV_per_atom": null, "magnetic_order": null}, "notes_on_the_results": {"notes": ["The parameters are for atoms at rest. Velocities are for the γ ray of 73 keV. The splitting has the sign of eQVzz, for the ground level's tabulated quadrupole moment Q of +751 mb (Stone, IAEA, INDC(NDS)-0833, 2021).", "By Löwdin's projections in the DFT code, Ir's d orbitals hold 8.38 electrons, and dxy + dx²−y² − (dxz + dyz)/2 − dz² is −0.02, with z along the axis of Vzz. These counts move charge from anions to cations, so they compare only between sites with like neighbours, and to about 0.03 electron. A positive imbalance makes Vzz more positive, but uneven p orbitals, which aren't counted, often outweigh it.", "The isomer shift is against Ir metal, from the density at the nucleus by a straight line that is fitted to the measured shifts of 7 sites. So few sites make the known error itself unsure, and five of them are complex ions, which we calculated in salts of our own choice.", "The remaining notes are on the crystal's structure and ground state.", "We don't give the energy above the hull, which is in doubt."]}, "run_times": {"this_property": ["r²SCAN single point with electric field gradients (20 atoms, 216 k-points): 5.2 min on 4 vCPUs (Intel Xeon).", "r²SCAN single point with electric field gradients on a coarser k-mesh as a check (20 atoms, 96 k-points): 5.7 min on 4 vCPUs (Intel Xeon).", "r²SCAN single point (20 atoms, 96 k-points): 34 s on 16 vCPUs (Intel Xeon).", "Together these used 53 vCPU-minutes."]}}